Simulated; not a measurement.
{"formula": "PbMgCdO4", "space_group": "Imma", "property": "relaxed structure and formation energy", "method": {"name": "r²SCAN", "program": "dft", "known_error": "On oxides and halides in our tests, it missed measured formation enthalpies by 0.07 eV per atom and volumes by 1% on average. Its competing phases and elements may have used any of our builds. Put on one zero, their energies agreed within 0.13 meV per atom in nine of ten, but about one magnetic run in fifty ended in another state."}, "notes": ["A learned potential took the relaxation's first steps, and DFT finished it. No distortion of lower symmetry was looked for, except any that an order of spins or orbitals brings, so the crystal may be unstable against one.", "The values with spin–orbit coupling rest on a further run, with no atom moved. All the others leave it out. In our tests on four compounds of Pb, formation energies lay 0.12 eV per atom below measured enthalpies on average without the coupling, and 0.03 below with it.", "The hull is built from a list of measured and predicted phases of these elements, in the same method. Most of those were relaxed by a learned potential and then loosely by DFT, which in a few left the potential's cell as it was.", "Without spin–orbit coupling, which lowers free atoms of Tl, Pb, Bi and Po, the cohesive energy is too high.", "A label such as O1 counts that element's sites, in the structure's order.", "The formation energy is relative to fcc Pb, hcp Mg, hcp Cd and O₂ molecules.", "Our list of phases has no other structure of this formula, so none was compared.", "The gap of an oxide of Zn, Cd, In or tetravalent Sn in r²SCAN is often half the real one."], "values": {"formation_energy_eV_per_atom": -1.651, "energy_above_hull_meV_per_atom": 2, "cohesive_energy_eV_per_atom": 4.07, "band_gap_eV": 1.24, "gap_is_direct": true, "least_direct_gap_eV": 1.24, "density_g_per_cm3": 7.2, "volume_Å3_per_atom": 13.44, "magnetic_order": "none", "formation_energy_with_spin_orbit_eV_per_atom": -1.615, "band_gap_with_spin_orbit_eV": 1.24, "least_direct_gap_with_spin_orbit_eV": 1.24, "dimensions_of_bonding": 3, "is_polar": false, "nearest_neighbours_Å": {"Mg–O": 2.13, "Pb–O": 2.13, "Cd–O": 2.18}, "neighbours": {"Pb": "6 O (2 at 2.13 and 4 at 2.21 Å) [PbO₆ octahedron, angles 82 to 98°]", "Mg": "6 O at 2.13 Å [MgO₆ octahedron, angles 84 to 96°]", "Cd": "4 O (2 at 2.18 and 2 at 2.20 Å) [CdO₄ tetrahedron, angles 102 to 120°]", "O1": "2 Mg at 2.13 Å, 1 Pb at 2.13 Å and 1 Cd at 2.18 Å", "O2": "1 Mg at 2.13 Å, 1 Cd at 2.20 Å and 2 Pb at 2.21 Å"}, "shortest_distances_of_other_pairs_Å": {"Mg–Mg": 3.16, "Pb–Mg": 3.21, "Pb–Pb": 3.31, "Pb–Cd": 3.62, "Cd–Cd": 3.71, "Mg–Cd": 3.8}, "lowest_mixture_of_other_formulas": [{"formula": "PbCd2O4", "space_group": "Pbam", "share_of_atoms": 0.5, "formation_energy_eV_per_atom": -1.175, "structure_is_from": "the Materials Project"}, {"formula": "PbMg2O4", "space_group": "Fd-3m", "share_of_atoms": 0.5, "formation_energy_eV_per_atom": -2.13, "structure_is_by_analogy": true}], "energy_above_that_mixture_meV_per_atom": 2}, "structure": {"cell": {"a": 6.329, "b": 6.625, "c": 8.975}, "sites": [["Pb", "4a", 0, 0, 0], ["Mg", "4c", 0.25, 0.25, 0.25], ["Cd", "4e", 0, 0.25, 0.6416], ["O", "8h", 0, 0.0352, 0.2362], ["O", "8i", 0.2309, 0.25, 0.0129]], "relaxed_in": "r²SCAN", "before_relaxation": {"source": "a calculated one from the Alexandria database", "space_group": "Imma", "cell": {"a": 6.422, "b": 6.705, "c": 9.112}, "sites": [["Pb", "4a", 0, 0, 0], ["Mg", "4c", 0.25, 0.25, 0.25], ["Cd", "4e", 0, 0.25, 0.6419], ["O", "8h", 0, 0.0358, 0.2362], ["O", "8i", 0.2318, 0.25, 0.0136]]}}, "notes_on_the_results": {"notes": ["Through its 6 O, Pb shares edges with 2 Pb and 4 Mg, and corners with 6 Cd. Through its 6 O, Mg shares edges with 4 Pb and 2 Mg, and corners with 6 Cd. Through its 4 O, Cd shares corners with 6 Pb and 6 Mg.", "The relaxed crystal is itself among the listed phases, one from Alexandria.", "No moments survive from a start with parallel spins.", "The band gap is direct, at Γ."]}, "run_times": {"relaxation_and_ground_state": ["The learned potential PET-MAD, first guess at the structure, which DFT may not use (14 atoms): 13 s on 4 vCPUs (Intel Xeon).", "r²SCAN single point, 3 runs (14 atoms): from 6 s (45 k-points) to 13 s (48 k-points, spin-polarised) on 4 vCPUs, summing to 31 s.", "r²SCAN relaxation (14 atoms, 48 k-points, 4 steps): 13 s on 4 vCPUs (AMD EPYC).", "r²SCAN single point with band energies, 2 runs (14 atoms, 48 k-points): 12 s (bands at 13 k-points) and 19 s (bands at 76 k-points) on 4 vCPUs (AMD EPYC).", "r²SCAN+SOC single point with band energies (14 atoms, 45 k-points, bands at 8 k-points): 5 s on 16 vCPUs (AMD EPYC).", "Together these used 7.2 vCPU-minutes."]}}